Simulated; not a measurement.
{"material": "Sb(0001) on BeAl₂O₄(100) (olivine structure)", "family": "metal films on oxides and halides", "design": {"metal": "Sb(0001)", "substrate": "BeAl2O4(100)"}, "interface": "Sb(0001) on BeAl₂O₄(100) (olivine structure)", "metal_structure": "α-arsenic", "model": "A clean film on a clean face, at 0 K. It is strained to a common cell with at least six of its atoms to a layer, and never to a smaller one or a multiple of that, even where the two lattices match, so it usually meets the face at many different sites. The work of adhesion is the work to part them, or twice the metal's surface energy if that is less. The contact angle follows from it by the Young–Dupré equation.", "method": "r²SCAN+rVV10 with PAW at 450 eV, in the DFT code. The learned potential PET-MAD searched for the face's reconstruction and the film's placing, and DFT relaxed the lowest that it found, with the ceramic's lower half held and the film's outer layers rigid. There is no dipole correction. Each material's crystal and surface energy, and an insulator's band edges, were calculated once beforehand, and aren't among this design's timed runs.", "check_against_measurements": {"summary": "The work of adhesion was compared with published wetting, mostly read at second hand (Harding 1970, Ogino 1973, Li 1992, Gladkikh 2015, and others). Nearly all is of liquid drops, whose works were divided by 0.78, the median ratio of the liquids' measured tensions to the calculated surface energies. On 46 pairs, changes were 0.73 J/m² off, against 0.84 for predicting none, but changes of substrate alone were no better than predicting none, and Fe, Co and Ni on silica came out about 1 J/m² too low. So the least change is supported only for a change of metal. A single contact angle, fitted to all pairs, does better, at 0.60. Pairs that reacted in the laboratory were left out, though some are allowed here, such as Ti on MgO. The angle was not scored, and the height and the barrier are unchecked. Three pairs that were found later, on Y₂O₃ and BaTiO₃, were missed by 0.4 to 0.6 J/m², and leave those figures nearly as they are. Only 16 of the listed crystals were compared, so the rest are unchecked, as are films of Sb, Bi and compounds.", "properties": {"work of adhesion": {"bar": "missed, with an error in a change of 0.73 J/m² where at most 0.45 was allowed, and 73% of signs right where 80% were needed", "least_change_taken_as_resolved": "0.8 J/m²"}}, "failed": {"a work of adhesion's change between two substrates": "an error in a change of 0.68 J/m², against a bar of 0.45 and 0.60 for predicting no change"}}, "work_of_adhesion_J_per_m2": 0.54, "work_to_part_J_per_m2": 0.54, "work_to_part_before_sides_relax_J_per_m2": 0.74, "work_to_part_by_PET_MAD_J_per_m2": 0.34, "given_back_as_sides_relax_J_per_m2": {"film": 0.09, "ceramic": 0.12}, "contact_angle_degrees": 38, "metal_surface_energy_J_per_m2": 0.3, "ceramic_surface_energy_mean_of_both_faces_J_per_m2": 2.44, "first_layer_above_highest_ceramic_atom_angstrom": 2.45, "first_layer_to_nearest_ceramic_atom": {"Sb–Al": {"least_angstrom": 2.76, "mean_angstrom": 3.25, "film_atoms": 6, "film_atoms_near_the_least": 4, "near_means_within_angstrom": 0.35}, "Sb–O": {"least_angstrom": 2.97, "mean_angstrom": 3.08, "film_atoms": 6, "film_atoms_near_the_least": 6, "near_means_within_angstrom": 0.35}, "Sb–Be": {"least_angstrom": 3.26, "mean_angstrom": 3.86, "film_atoms": 6, "film_atoms_near_the_least": 1, "near_means_within_angstrom": 0.35}}, "in_the_top_angstrom_of_a_cell_of_the_bare_face": "4 O, 1 Al and 1 Be", "area_angstrom2": 96.5, "film_principal_strains": [0.0203, -0.0281], "angle_as_laid_between_film_shortest_in_plane_bond_and_face_shortest_repeat_degrees": 0.0, "k_mesh": [6, 1, 1], "electron_barrier_with_HSE06_edges_eV": 5.64, "ceramic_HSE06_gap_on_its_mesh_eV": 8.39, "barrier_range_over_the_middle_atoms_eV": 0.76, "barrier_definition": "The bulk's HSE06 conduction edge, lined up on the electrostatic potential at the slab's middle atoms, less the slab's r²SCAN+rVV10 Fermi level. The range is the span of those atoms' line-ups. That span is between single sites of a thin, relaxed slab, and isn't the mean's error. In 173 test designs the innermost atoms alone moved the mean by at most about 0.25 eV.", "bulk_HSE06_and_r2SCAN_edges_seconds_on_16_CPUs": 66, "crystals": ["BeAl₂O₄ is indexed in Pnma, with a = 9.386 Å, b = 5.464 Å, c = 4.415 Å, as DFT relaxed it. It started from the Crystallography Open Database's entry 9005861, which PET-MAD relaxed first.", "Sb is indexed in R-3m, with a = 4.328 Å, c = 11.344 Å, as DFT relaxed it. It started from the Crystallography Open Database's entry 9009655, which PET-MAD relaxed first."], "structure_relaxed_by_PET_MAD": {"cell_angstrom": [[0.0, 4.415, 0.0], [-21.856, 0.0, 0.0], [0.0, 0.0, 30.888]], "elements": ["Al", "Al", "Al", "Al", "O", "O", "O", "O", "O", "O", "O", "O", "Be", "Be", "Be", "Be", "O", "O", "O", "O", "O", "O", "O", "O", "Al", "Al", "Al", "Al", "Al", "Al", "Al", "Al", "O", "O", "O", "O", "O", "O", "O", "O", "Be", "Be", "Be", "Be", "O", "O", "O", "O", "O", "O", "O", "O", "Al", "Al", "Al", "Al", "Al", "Al", "Al", "Al", "O", "O", "O", "O", "O", "O", "O", "O", "Be", "Be", "Be", "Be", "O", "O", "O", "O", "O", "O", "O", "O", "Al", "Al", "Al", "Al", "Al", "Al", "Al", "Al", "O", "O", "O", "O", "O", "O", "O", "O", "Be", "Be", "Be", "Be", "O", "O", "O", "O", "O", "O", "O", "O", "Al", "Al", "Al", "Al", "Sb", "Sb", "Sb", "Sb", "Sb", "Sb", "Sb", "Sb", "Sb", "Sb", "Sb", "Sb", "Sb", "Sb", "Sb", "Sb", "Sb", "Sb", "Sb", "Sb", "Sb", "Sb", "Sb", "Sb", "Sb", "Sb", "Sb", "Sb", "Sb", "Sb", "Sb", "Sb", "Sb", "Sb", "Sb", "Sb"], "positions_angstrom": [[-4.1, 4.145, 5.519], [-9.564, 4.145, 5.519], [-15.027, 4.145, 5.519], [-20.491, 4.145, 5.519], [-0.084, 3.33, 5.5], [-5.548, 3.33, 5.5], [-11.012, 3.33, 5.5], [-16.476, 3.33, 5.5], [-2.651, 3.331, 5.5], [-8.115, 3.331, 5.5], [-13.579, 3.331, 5.5], [-19.043, 3.331, 5.5], [-1.367, 4.084, 6.069], [-6.831, 4.084, 6.069], [-12.295, 4.084, 6.069], [-17.759, 4.084, 6.069], [-1.367, 1.17, 6.333], [-6.831, 1.17, 6.333], [-12.295, 1.17, 6.333], [-17.759, 1.17, 6.333], [-4.099, 1.15, 6.449], [-9.563, 1.15, 6.449], [-15.027, 1.15, 6.449], [-20.491, 1.15, 6.449], [-0.07, 2.179, 7.04], [-5.534, 2.179, 7.04], [-10.998, 2.179, 7.04], [-16.462, 2.179, 7.04], [-2.664, 2.179, 7.04], [-8.128, 2.179, 7.04], [-13.592, 2.179, 7.04], [-19.056, 2.179, 7.04], [-1.367, 3.322, 7.7], [-6.831, 3.322, 7.7], [-12.295, 3.322, 7.7], [-17.759, 3.322, 7.7], [-4.099, 3.178, 7.851], [-9.563, 3.178, 7.851], [-15.027, 3.178, 7.851], [-20.491, 3.178, 7.851], [-4.099, 0.302, 8.078], [-9.563, 0.302, 8.078], [-15.027, 0.302, 8.078], [-20.491, 0.302, 8.078], [-5.369, 1.089, 8.639], [-10.833, 1.089, 8.639], [-16.297, 1.089, 8.639], [-21.76, 1.089, 8.639], [-2.829, 1.089, 8.64], [-8.293, 1.089, 8.64], [-13.757, 1.089, 8.64], [-19.221, 1.089, 8.64], [-1.366, 0.024, 9.202], [-6.83, 0.024, 9.202], [-12.294, 0.024, 9.202], [-17.758, 0.024, 9.202], [-4.093, 2.232, 9.663], [-9.562, 2.225, 9.678], [-15.033, 2.23, 9.666], [-20.486, 2.247, 9.664], [-0.085, 3.309, 10.207], [-5.556, 3.282, 10.206], [-11.02, 3.282, 10.215], [-16.492, 3.295, 10.196], [-2.63, 3.296, 10.197], [-8.104, 3.282, 10.213], [-13.567, 3.28, 10.206], [-19.042, 3.307, 10.204], [-1.356, 2.519, 10.798], [-6.831, 2.493, 10.813], [-12.294, 2.492, 10.812], [-17.767, 2.52, 10.806], [-1.36, 0.971, 10.948], [-6.832, 0.939, 10.944], [-12.291, 0.938, 10.95], [-17.765, 0.968, 10.937], [-4.082, 1.119, 11.134], [-9.563, 1.117, 11.168], [-15.035, 1.115, 11.134], [-20.491, 1.166, 11.173], [-21.802, 4.438, 11.808], [-5.404, 4.385, 11.79], [-10.88, 4.389, 11.815], [-16.346, 4.412, 11.792], [-2.779, 4.41, 11.792], [-8.245, 4.391, 11.812], [-13.722, 4.379, 11.794], [-19.17, 4.441, 11.806], [-1.359, 3.377, 12.38], [-6.827, 3.324, 12.402], [-12.298, 3.32, 12.405], [-17.767, 3.368, 12.366], [-4.078, 3.393, 12.518], [-9.562, 3.397, 12.548], [-15.047, 3.388, 12.521], [-20.489, 3.458, 12.551], [-4.095, 1.88, 12.733], [-9.563, 1.88, 12.766], [-15.034, 1.874, 12.735], [-20.484, 1.942, 12.756], [-5.384, 1.115, 13.272], [-10.868, 1.144, 13.36], [-16.343, 1.154, 13.327], [-21.803, 1.218, 13.367], [-2.789, 1.16, 13.349], [-8.256, 1.144, 13.354], [-13.745, 1.105, 13.29], [-19.166, 1.218, 13.358], [-1.392, 2.095, 13.514], [-6.802, 2.004, 13.52], [-12.326, 1.995, 13.517], [-17.726, 2.109, 13.533], [-24.051, 3.808, 15.964], [-42.31, 6.085, 16.105], [-31.424, 4.189, 16.007], [-27.909, 6.384, 16.213], [-38.857, 3.732, 15.948], [-34.952, 6.449, 16.242], [-22.944, 6.04, 17.571], [-41.167, 3.872, 17.67], [-30.35, 6.38, 17.66], [-26.536, 4.099, 17.486], [-37.557, 6.068, 17.406], [-33.784, 4.221, 17.694], [-25.463, 6.22, 20.097], [-21.821, 4.012, 20.097], [-32.749, 6.22, 20.097], [-29.106, 4.012, 20.097], [-40.034, 6.22, 20.097], [-36.391, 4.012, 20.097], [-24.249, 4.012, 21.607], [-42.462, 6.22, 21.607], [-31.534, 4.012, 21.607], [-27.892, 6.22, 21.607], [-38.82, 4.012, 21.607], [-35.177, 6.22, 21.607], [-23.035, 6.22, 23.878], [-41.248, 4.012, 23.878], [-30.32, 6.22, 23.878], [-26.678, 4.012, 23.878], [-37.606, 6.22, 23.878], [-33.963, 4.012, 23.878], [-25.463, 6.22, 25.388], [-21.821, 4.012, 25.388], [-32.749, 6.22, 25.388], [-29.106, 4.012, 25.388], [-40.034, 6.22, 25.388], [-36.391, 4.012, 25.388]]}, "structure_relaxed_by_DFT": {"cell_angstrom": [[0.0, 4.415, 0.0], [-21.856, 0.0, 0.0], [0.0, 0.0, 30.888]], "elements": ["Al", "Al", "Al", "Al", "O", "O", "O", "O", "O", "O", "O", "O", "Be", "Be", "Be", "Be", "O", "O", "O", "O", "O", "O", "O", "O", "Al", "Al", "Al", "Al", "Al", "Al", "Al", "Al", "O", "O", "O", "O", "O", "O", "O", "O", "Be", "Be", "Be", "Be", "O", "O", "O", "O", "O", "O", "O", "O", "Al", "Al", "Al", "Al", "Al", "Al", "Al", "Al", "O", "O", "O", "O", "O", "O", "O", "O", "Be", "Be", "Be", "Be", "O", "O", "O", "O", "O", "O", "O", "O", "Al", "Al", "Al", "Al", "Al", "Al", "Al", "Al", "O", "O", "O", "O", "O", "O", "O", "O", "Be", "Be", "Be", "Be", "O", "O", "O", "O", "O", "O", "O", "O", "Al", "Al", "Al", "Al", "Sb", "Sb", "Sb", "Sb", "Sb", "Sb", "Sb", "Sb", "Sb", "Sb", "Sb", "Sb", "Sb", "Sb", "Sb", "Sb", "Sb", "Sb", "Sb", "Sb", "Sb", "Sb", "Sb", "Sb", "Sb", "Sb", "Sb", "Sb", "Sb", "Sb", "Sb", "Sb", "Sb", "Sb", "Sb", "Sb"], "positions_angstrom": [[-4.1, 4.145, 5.519], [-9.564, 4.145, 5.519], [-15.027, 4.145, 5.519], [-20.491, 4.145, 5.519], [-0.084, 3.33, 5.5], [-5.548, 3.33, 5.5], [-11.012, 3.33, 5.5], [-16.476, 3.33, 5.5], [-2.651, 3.331, 5.5], [-8.115, 3.331, 5.5], [-13.579, 3.331, 5.5], [-19.043, 3.331, 5.5], [-1.367, 4.084, 6.069], [-6.831, 4.084, 6.069], [-12.295, 4.084, 6.069], [-17.759, 4.084, 6.069], [-1.367, 1.17, 6.333], [-6.831, 1.17, 6.333], [-12.295, 1.17, 6.333], [-17.759, 1.17, 6.333], [-4.099, 1.15, 6.449], [-9.563, 1.15, 6.449], [-15.027, 1.15, 6.449], [-20.491, 1.15, 6.449], [-0.07, 2.179, 7.04], [-5.534, 2.179, 7.04], [-10.998, 2.179, 7.04], [-16.462, 2.179, 7.04], [-2.664, 2.179, 7.04], [-8.128, 2.179, 7.04], [-13.592, 2.179, 7.04], [-19.056, 2.179, 7.04], [-1.367, 3.322, 7.7], [-6.831, 3.322, 7.7], [-12.295, 3.322, 7.7], [-17.759, 3.322, 7.7], [-4.099, 3.178, 7.851], [-9.563, 3.178, 7.851], [-15.027, 3.178, 7.851], [-20.491, 3.178, 7.851], [-4.099, 0.302, 8.078], [-9.563, 0.302, 8.078], [-15.027, 0.302, 8.078], [-20.491, 0.302, 8.078], [-5.369, 1.089, 8.639], [-10.833, 1.089, 8.639], [-16.297, 1.089, 8.639], [-21.76, 1.089, 8.639], [-2.829, 1.089, 8.64], [-8.293, 1.089, 8.64], [-13.757, 1.089, 8.64], [-19.221, 1.089, 8.64], [-1.366, 0.024, 9.202], [-6.83, 0.024, 9.202], [-12.294, 0.024, 9.202], [-17.758, 0.024, 9.202], [-4.093, 2.23, 9.646], [-9.563, 2.224, 9.66], [-15.032, 2.23, 9.647], [-20.486, 2.244, 9.644], [-0.081, 3.306, 10.21], [-5.557, 3.28, 10.211], [-11.014, 3.281, 10.226], [-16.491, 3.294, 10.198], [-2.629, 3.294, 10.201], [-8.109, 3.282, 10.223], [-13.563, 3.279, 10.213], [-19.043, 3.306, 10.208], [-1.353, 2.513, 10.783], [-6.833, 2.489, 10.799], [-12.291, 2.488, 10.802], [-17.767, 2.513, 10.79], [-1.357, 0.969, 10.962], [-6.835, 0.94, 10.954], [-12.286, 0.938, 10.962], [-17.765, 0.966, 10.946], [-4.08, 1.116, 11.136], [-9.564, 1.121, 11.186], [-15.036, 1.114, 11.135], [-20.49, 1.162, 11.179], [-21.799, 4.423, 11.798], [-5.402, 4.377, 11.785], [-10.881, 4.382, 11.814], [-16.345, 4.401, 11.78], [-2.778, 4.398, 11.782], [-8.242, 4.385, 11.811], [-13.721, 4.375, 11.79], [-19.169, 4.427, 11.799], [-1.355, 3.369, 12.376], [-6.826, 3.327, 12.406], [-12.294, 3.325, 12.415], [-17.765, 3.362, 12.362], [-4.077, 3.386, 12.514], [-9.56, 3.399, 12.564], [-15.046, 3.385, 12.515], [-20.486, 3.447, 12.55], [-4.094, 1.872, 12.708], [-9.56, 1.879, 12.753], [-15.033, 1.87, 12.707], [-20.481, 1.93, 12.733], [-5.38, 1.107, 13.263], [-10.862, 1.145, 13.381], [-16.337, 1.145, 13.321], [-21.796, 1.203, 13.367], [-2.793, 1.148, 13.342], [-8.254, 1.142, 13.365], [-13.743, 1.107, 13.273], [-19.166, 1.204, 13.351], [-1.389, 2.07, 13.483], [-6.793, 1.994, 13.497], [-12.328, 1.992, 13.509], [-17.724, 2.09, 13.504], [-24.102, 3.839, 15.853], [-42.331, 6.12, 15.984], [-31.452, 4.18, 15.759], [-27.928, 6.395, 16.163], [-38.853, 3.766, 15.843], [-34.986, 6.441, 16.176], [-22.959, 6.047, 17.461], [-41.189, 3.906, 17.57], [-30.431, 6.367, 17.512], [-26.546, 4.113, 17.43], [-37.595, 6.078, 17.332], [-33.748, 4.225, 17.586], [-25.466, 6.221, 19.9], [-21.823, 4.013, 19.9], [-32.751, 6.221, 19.9], [-29.109, 4.013, 19.9], [-40.036, 6.221, 19.9], [-36.394, 4.013, 19.9], [-24.252, 4.013, 21.41], [-42.465, 6.221, 21.41], [-31.537, 4.013, 21.41], [-27.894, 6.221, 21.41], [-38.822, 4.013, 21.41], [-35.18, 6.221, 21.41], [-23.038, 6.221, 23.681], [-41.251, 4.013, 23.681], [-30.323, 6.221, 23.681], [-26.68, 4.013, 23.681], [-37.608, 6.221, 23.681], [-33.966, 4.013, 23.681], [-25.466, 6.221, 25.191], [-21.823, 4.013, 25.191], [-32.751, 6.221, 25.191], [-29.109, 4.013, 25.191], [-40.036, 6.221, 25.191], [-36.394, 4.013, 25.191]]}, "run_times": ["search of a film's placings with PET-MAD (148 atoms): 98 s on 16 vCPUs (Intel Xeon).", "r²SCAN+rVV10 relaxation of a slab, 5 runs (36 to 148 atoms): 42 to 292 s each on 16 vCPUs (AMD EPYC).", "r²SCAN+rVV10 levels of a slab (148 atoms): 60 s on 16 vCPUs (AMD EPYC)."]}